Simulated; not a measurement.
{"formula": "La5Si2Bi2", "space_group": "Cmce", "property": "Bader charges", "method": {"name": "r²SCAN+rVV10, with Bader's analysis of the density", "program": "our DFT code", "known_error": "In our tests on over 100 crystals, our DFT code's and VASP's mean charges of an element differed by 0.01 e in the median, and by about 0.3 e at most, in perchlorates, where our DFT code's match a calculation with all the electrons."}, "notes": ["Sites are numbered by element in the order of the structure's list, and are given only where an element's atoms differ by 0.05 e or more.", "A Bader charge is not an oxidation state: in a salt it's usually smaller, and in an alloy it also counts how the atoms share the space.", "Our own script averages the atoms' charges, and gives any maximum of the density on a bond between two like atoms of a non-metal or metalloid to those atoms.", "Electrons between the atoms, as in an electride, count as an atom's unless the density has a maximum there.", "The values leave out spin–orbit coupling.", "The remaining notes are on the crystal's structure and ground state.", "r²SCAN+rVV10 can give a metal moments that are too large, or that the real one lacks, and can choose the wrong order."], "values": {"mean_charges_e": {"La": 1.29, "Si": -1.64, "Bi": -1.58}, "charges_of_unlike_sites_e": {"La1": 1.05, "La2": 1.35}, "mean_basin_volumes_Å3": {"La": 25.6, "Si": 31.5, "Bi": 43.6}}, "structure": {"cell": {"a": 16.149, "b": 8.296, "c": 8.312}, "sites": [["La", "4a", 0, 0, 0], ["La", "16g", 0.1284, 0.177, 0.3236], ["Si", "8f", 0, 0.1084, 0.608], ["Bi", "8d", 0.2098, 0, 0]], "relaxed_in": "r²SCAN+rVV10", "starting_structure": "a calculated one from the Alexandria database"}, "ground_state": {"method": "r²SCAN+rVV10", "program": "our DFT code", "energy_above_hull_meV_per_atom": 16, "magnetic_order": "ferromagnetic"}, "run_times": {"this_property": ["Our DFT code, r²SCAN+rVV10 single point with Bader charges (18 atoms, 200 k-points, spin-polarised): 2.1 min on 16 vCPUs (AMD EPYC)."]}}